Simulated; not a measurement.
{"formula": "Rb3Cr(OH)6", "space_group": "R-3c", "property": "infrared spectrum", "method": {"name": "r²SCAN+U (U = 1 eV on Cr), from the harmonic vibrations at Γ and the Born charges, with those charges from Berry phases, and with the electronic permittivity in HSE06", "program": "dft", "known_error": "In our tests of r²SCAN on 200 measured infrared and Raman lines of 41 crystals, half of the frequencies were within 1.6% and nine in ten within 7%, soft ones worst, but no intensity was compared with a measurement; none of those tests was on a magnet."}, "notes": ["In our tests HSE06's electronic permittivity was 5% below the measured one in MnO, and 7 to 25% below PBEsol+U's in four oxides.", "By symmetry, the optical modes are 7A1g + 15Eg, seen in Raman spectra alone; 8A2u + 16Eu, seen in infrared spectra alone; and 8A1u + 8A2g, seen in neither.", "Only a few kinds of bond are examined in naming a mode's motion, so it may also stretch others.", "The lines are at their harmonic, transverse frequencies, and a negative one is imaginary. Stability away from Γ wasn't calculated. Intensities are areas, averaged over directions and for a mole of the formula as it's written. A relative one has the largest as 100, and is null where symmetry forbids the line. Brackets give the direction of the field that is absorbed. Only the main shares of the kinetic energy are given.", "Harmonic stretches of bonds to H lie several per cent above the real ones.", "The remaining notes are on the crystal's structure and ground state.", "In our tests on oxides, the gap in r²SCAN with a U missed measured ones by 0.5 eV on average, and was about as often too wide as too narrow.", "r²SCAN+U can choose the wrong magnetic order, or give one to a crystal that really has none."], "caution": "Some of these results are doubtful; see the notes after them.", "structure": {"cell": {"a": 11.123, "c": 11.375}, "sites": [["Rb", "18e", 0.3731, 0, 0.25], ["Cr", "6b", 0, 0, 0], ["O", "36f", 0.0087, 0.1506, 0.3948], ["H", "36f", 0.0552, 0.1447, 0.3255]], "relaxed_in": "r²SCAN+U (U = 1 eV on Cr)", "starting_structure": "a calculated one from the Materials Project"}, "values": {"infrared_active_lines": 24, "strongest_line_cm-1": 454, "its_intensity_km_per_mol": 889, "total_intensity_km_per_mol": 4259, "highest_polar_longitudinal_frequency_cm-1": 3786, "lines": [{"frequency_cm-1": -28, "symmetry": "A2u (∥ c)", "relative_intensity": 26, "raman_active": false, "kinetic_energy": "Rb 67%, O 20%"}, {"frequency_cm-1": 25, "symmetry": "A2g", "relative_intensity": null, "raman_active": false, "kinetic_energy": "Rb 84%"}, {"frequency_cm-1": 55, "symmetry": "Eg", "relative_intensity": null, "raman_active": true, "kinetic_energy": "Rb 96%"}, {"frequency_cm-1": 55, "symmetry": "Eu (⊥ c)", "relative_intensity": 10, "raman_active": false, "kinetic_energy": "Rb 87%"}, {"frequency_cm-1": 69, "symmetry": "A1g", "relative_intensity": null, "raman_active": true, "kinetic_energy": "Rb 92%"}, {"frequency_cm-1": 72, "symmetry": "Eg", "relative_intensity": null, "raman_active": true, "kinetic_energy": "Rb 93%"}, {"frequency_cm-1": 82, "symmetry": "A2g", "relative_intensity": null, "raman_active": false, "kinetic_energy": "Rb 92%"}, {"frequency_cm-1": 86, "symmetry": "A1u", "relative_intensity": null, "raman_active": false, "kinetic_energy": "Rb 71%"}, {"frequency_cm-1": 87, "symmetry": "Eu (⊥ c)", "relative_intensity": 7, "raman_active": false, "kinetic_energy": "Rb 63%, O 20%, Cr 17%"}, {"frequency_cm-1": 94, "symmetry": "Eg", "relative_intensity": null, "raman_active": true, "kinetic_energy": "Rb 89%"}, {"frequency_cm-1": 110, "symmetry": "A2u (∥ c)", "relative_intensity": 5, "raman_active": false, "kinetic_energy": "Rb 37%, O 30%, Cr 30%"}, {"frequency_cm-1": 115, "symmetry": "Eu (⊥ c)", "relative_intensity": 42, "raman_active": false, "kinetic_energy": "Rb 44%, O 35%, Cr 20%"}, {"frequency_cm-1": 118, "symmetry": "A1u", "relative_intensity": null, "raman_active": false, "kinetic_energy": "O 38%, Cr 31%, Rb 28%"}, {"frequency_cm-1": 121, "symmetry": "Eu (⊥ c)", "relative_intensity": 3, "raman_active": false, "kinetic_energy": "O 39%, Rb 36%, Cr 24%"}, {"frequency_cm-1": 124, "symmetry": "A1g", "relative_intensity": null, "raman_active": true, "kinetic_energy": "O 91%", "motion": "shifts OH groups"}, {"frequency_cm-1": 139, "symmetry": "A2g", "relative_intensity": null, "raman_active": false, "kinetic_energy": "O 82%, Rb 16%", "motion": "shifts OH groups"}, {"frequency_cm-1": 145, "symmetry": "Eg", "relative_intensity": null, "raman_active": true, "kinetic_energy": "O 95%", "motion": "shifts OH groups"}, {"frequency_cm-1": 146, "symmetry": "A2u (∥ c)", "relative_intensity": 38, "raman_active": false, "kinetic_energy": "O 53%, Rb 30%"}, {"frequency_cm-1": 154, "symmetry": "Eg", "relative_intensity": null, "raman_active": true, "kinetic_energy": "O 83%, Rb 15%", "motion": "shifts OH groups"}, {"frequency_cm-1": 196, "symmetry": "A1u", "relative_intensity": null, "raman_active": false, "kinetic_energy": "O 99%", "motion": "shifts OH groups"}, {"frequency_cm-1": 210, "symmetry": "A2g", "relative_intensity": null, "raman_active": false, "kinetic_energy": "O 70%, H 27%", "motion": "shifts OH groups"}, {"frequency_cm-1": 210, "symmetry": "A2u (∥ c)", "relative_intensity": 27, "raman_active": false, "kinetic_energy": "O 68%, H 23%", "motion": "shifts OH groups"}, {"frequency_cm-1": 219, "symmetry": "Eu (⊥ c)", "relative_intensity": 0, "raman_active": false, "kinetic_energy": "O 83%", "motion": "shifts OH groups"}, {"frequency_cm-1": 244, "symmetry": "Eu (⊥ c)", "relative_intensity": 0, "raman_active": false, "kinetic_energy": "O 91%", "motion": "shifts OH groups"}, {"frequency_cm-1": 250, "symmetry": "Eg", "relative_intensity": null, "raman_active": true, "kinetic_energy": "O 85%", "motion": "shifts OH groups"}, {"frequency_cm-1": 286, "symmetry": "Eu (⊥ c)", "relative_intensity": 1, "raman_active": false, "kinetic_energy": "O 74%, Cr 16%", "motion": "shifts OH groups"}, {"frequency_cm-1": 294, "symmetry": "Eg", "relative_intensity": null, "raman_active": true, "kinetic_energy": "O 93%", "motion": "shifts OH groups"}, {"frequency_cm-1": 299, "symmetry": "Eu (⊥ c)", "relative_intensity": 9, "raman_active": false, "kinetic_energy": "O 81%", "motion": "shifts OH groups"}, {"frequency_cm-1": 300, "symmetry": "A1g", "relative_intensity": null, "raman_active": true, "kinetic_energy": "O 92%", "motion": "shifts OH groups"}, {"frequency_cm-1": 319, "symmetry": "A1u", "relative_intensity": null, "raman_active": false, "kinetic_energy": "O 77%", "motion": "shifts OH groups"}, {"frequency_cm-1": 380, "symmetry": "A2g", "relative_intensity": null, "raman_active": false, "kinetic_energy": "H 71%, O 26%", "motion": "turns OH groups"}, {"frequency_cm-1": 388, "symmetry": "Eg", "relative_intensity": null, "raman_active": true, "kinetic_energy": "O 95%", "motion": "shifts OH groups"}, {"frequency_cm-1": 393, "symmetry": "Eu (⊥ c)", "relative_intensity": 2, "raman_active": false, "kinetic_energy": "H 60%, O 33%", "motion": "turns OH groups"}, {"frequency_cm-1": 397, "symmetry": "A2u (∥ c)", "relative_intensity": 53, "raman_active": false, "kinetic_energy": "O 61%, H 37%", "motion": "shifts OH groups"}, {"frequency_cm-1": 398, "symmetry": "Eg", "relative_intensity": null, "raman_active": true, "kinetic_energy": "O 92%", "motion": "shifts OH groups"}, {"frequency_cm-1": 436, "symmetry": "Eu (⊥ c)", "relative_intensity": 28, "raman_active": false, "kinetic_energy": "O 47%, Cr 45%", "motion": "stretches Cr–O"}, {"frequency_cm-1": 439, "symmetry": "Eg", "relative_intensity": null, "raman_active": true, "kinetic_energy": "H 88%", "motion": "turns OH groups"}, {"frequency_cm-1": 439, "symmetry": "A2u (∥ c)", "relative_intensity": 17, "raman_active": false, "kinetic_energy": "Cr 35%, H 35%, O 30%", "motion": "stretches Cr–O"}, {"frequency_cm-1": 450, "symmetry": "A1u", "relative_intensity": null, "raman_active": false, "kinetic_energy": "O 59%, Cr 39%", "motion": "shifts OH groups"}, {"frequency_cm-1": 454, "symmetry": "Eu (⊥ c)", "relative_intensity": 100, "raman_active": false, "kinetic_energy": "Cr 34%, O 33%, H 32%", "motion": "stretches Cr–O"}, {"frequency_cm-1": 475, "symmetry": "A1g", "relative_intensity": null, "raman_active": true, "kinetic_energy": "O 94%", "motion": "shifts OH groups"}, {"frequency_cm-1": 485, "symmetry": "A2g", "relative_intensity": null, "raman_active": false, "kinetic_energy": "O 87%", "motion": "shifts OH groups"}, {"frequency_cm-1": 575, "symmetry": "Eu (⊥ c)", "relative_intensity": 29, "raman_active": false, "kinetic_energy": "H 93%", "motion": "turns OH groups"}, {"frequency_cm-1": 602, "symmetry": "Eg", "relative_intensity": null, "raman_active": true, "kinetic_energy": "H 95%", "motion": "turns OH groups"}, {"frequency_cm-1": 656, "symmetry": "Eg", "relative_intensity": null, "raman_active": true, "kinetic_energy": "H 93%", "motion": "turns OH groups"}, {"frequency_cm-1": 659, "symmetry": "Eu (⊥ c)", "relative_intensity": 9, "raman_active": false, "kinetic_energy": "H 89%", "motion": "turns OH groups"}, {"frequency_cm-1": 662, "symmetry": "A1g", "relative_intensity": null, "raman_active": true, "kinetic_energy": "H 98%", "motion": "turns OH groups"}, {"frequency_cm-1": 692, "symmetry": "A1u", "relative_intensity": null, "raman_active": false, "kinetic_energy": "H 97%", "motion": "turns OH groups"}, {"frequency_cm-1": 761, "symmetry": "A2g", "relative_intensity": null, "raman_active": false, "kinetic_energy": "H 89%", "motion": "turns OH groups"}, {"frequency_cm-1": 774, "symmetry": "Eg", "relative_intensity": null, "raman_active": true, "kinetic_energy": "H 93%", "motion": "turns OH groups"}, {"frequency_cm-1": 795, "symmetry": "Eu (⊥ c)", "relative_intensity": 56, "raman_active": false, "kinetic_energy": "H 90%", "motion": "turns OH groups"}, {"frequency_cm-1": 798, "symmetry": "A2u (∥ c)", "relative_intensity": 7, "raman_active": false, "kinetic_energy": "H 82%", "motion": "turns OH groups"}, {"frequency_cm-1": 829, "symmetry": "A1g", "relative_intensity": null, "raman_active": true, "kinetic_energy": "H 92%", "motion": "turns OH groups"}, {"frequency_cm-1": 857, "symmetry": "A1u", "relative_intensity": null, "raman_active": false, "kinetic_energy": "H 87%", "motion": "turns OH groups"}, {"frequency_cm-1": 3782, "symmetry": "Eu (⊥ c)", "relative_intensity": 0, "raman_active": false, "kinetic_energy": "H 94%", "motion": "stretches O–H"}, {"frequency_cm-1": 3783, "symmetry": "Eg", "relative_intensity": null, "raman_active": true, "kinetic_energy": "H 94%", "motion": "stretches O–H"}, {"frequency_cm-1": 3784, "symmetry": "A1g", "relative_intensity": null, "raman_active": true, "kinetic_energy": "H 94%", "motion": "stretches O–H"}, {"frequency_cm-1": 3784, "symmetry": "A2g", "relative_intensity": null, "raman_active": false, "kinetic_energy": "H 94%", "motion": "stretches O–H"}, {"frequency_cm-1": 3784, "symmetry": "A2u (∥ c)", "relative_intensity": 11, "raman_active": false, "kinetic_energy": "H 94%", "motion": "stretches O–H"}, {"frequency_cm-1": 3785, "symmetry": "A1u", "relative_intensity": null, "raman_active": false, "kinetic_energy": "H 94%", "motion": "stretches O–H"}, {"frequency_cm-1": 3785, "symmetry": "Eu (⊥ c)", "relative_intensity": 0, "raman_active": false, "kinetic_energy": "H 94%", "motion": "stretches O–H"}, {"frequency_cm-1": 3786, "symmetry": "Eg", "relative_intensity": null, "raman_active": true, "kinetic_energy": "H 94%", "motion": "stretches O–H"}]}, "ground_state": {"method": "r²SCAN+U", "program": "dft", "energy_above_hull_meV_per_atom": 0, "magnetic_order": "antiferromagnetic"}, "notes_on_the_results": {"notes": ["The Born charges, as means over directions and each element's atoms, are 1.24 for Rb, 2.61 for Cr, −1.31 for O and 0.25 for H. A line's dipole needn't follow from the mean Born charges, since their principal values run from −1.93 to −0.84 for O.", "The lowest vibration at Γ, at 28i cm⁻¹, is too near zero to tell whether the crystal would distort.", "The remaining notes are on the crystal's structure and ground state.", "Learned potentials relaxed some other structures of this formula and put them higher, and DFT didn't calculate them, so one may still be lower."]}, "run_times": {"this_property": ["r²SCAN+U finite-difference Γ-point phonons with their ground state (32 atoms, 3×3×3 k-mesh, spin-polarised): 4.8 min on 16 vCPUs (AMD EPYC).", "r²SCAN+U single point with Berry-phase polarisation, 18 runs (32 atoms, 3×3×3 k-mesh, spin-polarised): 5 to 24 s each on 16 vCPUs (AMD EPYC), summing to 4.7 min.", "HSE06 single point (32 atoms, 2×2×2 k-mesh, spin-polarised): 16 s on 16 vCPUs (AMD EPYC).", "HSE06 DFPT permittivity and Born charges with their ground state (32 atoms, 2×2×2 k-mesh, further k-points of its own for the field's response, spin-polarised): 1.7 min on 32 vCPUs (AMD EPYC).", "Together these used 3.5 vCPU-hours."]}}